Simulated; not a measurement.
{"formula": "PdCrS2", "space_group": "P6_3/mmc", "property": "magnetic ground state among collinear orders", "method": {"name": "r²SCAN", "program": "dft", "known_error": "On metals of V to Ni other than oxides and halides in our tests, it told rightly whether a magnet has a net moment or is an antiferromagnet in 82 of 96, made strong magnets' net moments 14% too large on average, and gave moments to 13 of 22 that have no magnetic order. Its competing phases and elements may have used any of our builds. Put on one zero, their energies agreed within 0.13 meV per atom in nine of ten, but about one magnetic run in fifty ended in another state."}, "notes": ["The moments are spins alone, and a site's is that within a sphere whose radius is about 0.4 of its atom's shortest bond.", "Plain r²SCAN's moments in the antiferromagnetic metals that we tested were about right where the measured ones are large, but 1 to 2 μB too high where those are about 2 μB or less. Plain r²SCAN also gives moments, small or large, to many metals that have no magnetic order.", "Without a U, r²SCAN can turn an insulating sulfide or selenide with moments into a metal, as r²SCAN did GaV₄S₈ in our tests, though most such metals had no gap in HSE06 either."], "caution": "Some of these results are doubtful; see the notes after them.", "values": {"magnetic_order": "antiferromagnetic", "kind_of_order_is_decided_in_this_method": true, "net_moment_μB_per_formula_unit": 0.0, "site_moments_μB": {"Cr": [2.05, -2.05], "S": [0.04, -0.04]}, "list_of_orders": [{"order": "the ground state's order (spins opposed in 2/3 of the Cr–Cr pairs at 3.19 Å, 2/3 at 5.52 Å and 1/3 at 7.64 Å)", "energy_meV_per_magnetic_atom": -223}, {"order": "spins opposed in 2/3 of the Cr–Cr pairs at 3.19 Å, 2/3 at 5.52 Å and half at 7.64 Å", "energy_meV_per_magnetic_atom": -220}, {"order": "spins opposed in 2/3 of the Cr–Cr pairs at 3.19 Å, 1/3 at 5.52 Å and 1/3 at 7.64 Å", "energy_meV_per_magnetic_atom": -194}, {"order": "spins opposed in none of the Cr–Cr pairs at 3.19 Å, none at 5.52 Å and all at 7.64 Å", "energy_meV_per_magnetic_atom": -2.0}, {"order": "parallel spins", "energy_meV_per_magnetic_atom": 0}]}, "structure": {"cell": {"a": 3.189, "c": 14.827}, "sites": [["Pd", "2a", 0, 0, 0], ["Cr", "2c", "1/3", "2/3", 0.25], ["S", "4e", 0, 0, 0.1536]], "relaxed_in": "r²SCAN", "starting_structure": "a calculated one from the Alexandria database"}, "ground_state": {"method": "r²SCAN", "program": "dft", "energy_above_hull_meV_per_atom": 216}, "notes_on_the_results": {"notes": ["By their coarse meshes of k-points, the list's energies can be several meV off.", "Spins are opposed in 2/3 of the Cr–Cr pairs at 3.19 Å. The spins form (100) layers 0.9 to 1.8 Å apart, two up and two down.", "This is the lowest state found from 23 collinear starts. The list's distances and energies, per Cr, are from rougher runs with fewer k-points, on one structure close to the final one. With the two compared states relaxed and with the full k-points, this state lies 192 meV per Cr below parallel spins.", "In its magnetic order, a distortion strains the crystal by up to 0.9% and shifts atoms by up to 0.03 Å, which is averaged out in the structure that is given."]}}